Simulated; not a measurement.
{"formula": "KPuCl5", "space_group": "C2/c", "property": "relaxed structure and formation energy", "method": {"name": "r²SCAN+U (U = 1 eV on Pu)", "program": "dft", "known_error": "On 18 oxides and halides of Np and Pu in our tests, each left out of the fit of its elements' energies, it missed measured formation enthalpies by 0.04 eV per atom on average, but, partly against estimated enthalpies, it put some halides 0.05 to 0.27 too low."}, "notes": ["A learned potential took the relaxation's first steps, and DFT finished it. No distortion of lower symmetry was looked for, except any that an order of spins or orbitals brings, so the crystal may be unstable against one.", "The values with spin–orbit coupling rest on a further run, with no atom moved and the spins started along c. All the others leave it out.", "The hull is built from a list of measured and predicted phases of these elements, in the same method. Most of those were relaxed by a learned potential and then loosely by DFT, which in a few left the potential's cell as it was.", "The energies of the metals with a U, and of O₂, F₂ and Cl₂, each have a shift that is fitted to measured formation enthalpies.", "The density takes Pu's mass number as 244.", "A label such as Cl1 counts that element's sites, in the structure's order.", "The formation energy is relative to bcc K, Pu's fitted energy and Cl₂'s fitted energy.", "Our list of phases has no other structure of this formula, so none was compared.", "The moments on plutonium are the spins alone, without the orbital moment, which opposes the spin and is usually as large or larger. The real moments on plutonium, and their order, may be quite different, or they may vanish.", "Plutonium has no stable isotope, so this crystal is radioactive.", "The formation energy isn't corrected for spin–orbit coupling.", "In our tests on NpO₂ and PuO₂, the gap in r²SCAN+U was 0.9 to 1.4 eV too narrow (against the measured gaps in McCleskey et al., J. Appl. Phys. 113, 013515, 2013).", "r²SCAN+U can choose the wrong magnetic order, or give one to a crystal that really has none."], "caution": "Some of these results are doubtful; see the notes after them.", "structure": {"cell": {"a": 11.974, "b": 8.339, "c": 10.599, "beta": 114.38}, "sites": [["K", "4e", 0, 0.4671, 0.25], ["Pu", "4a", 0, 0, 0], ["Cl", "4e", 0, 0.0747, 0.25], ["Cl", "8f", 0.0742, 0.2907, 1.0021], ["Cl", "8f", 0.217, 0.1094, 0.6186]], "relaxed_in": "r²SCAN+U (U = 1 eV on Pu)", "before_relaxation": {"source": "a calculated one from the Alexandria database", "space_group": "C2/c", "cell": {"a": 12.432, "b": 8.601, "c": 10.618, "beta": 114.29}, "sites": [["K", "4e", 0, 0.4577, 0.25], ["Pu", "4a", 0, 0, 0], ["Cl", "4e", 0, 0.0647, 0.25], ["Cl", "8f", 0.0528, 0.289, 0.9925], ["Cl", "8f", 0.2171, 0.0711, 0.6159]]}}, "values": {"formation_energy_eV_per_atom": -2.09, "energy_above_hull_meV_per_atom": 39, "band_gap_eV": 1.43, "gap_is_direct": true, "least_direct_gap_eV": 1.43, "density_g_per_cm3": 3.17, "volume_Å3_per_atom": 34.43, "magnetic_order": "ferromagnetic", "kind_of_order_is_decided_in_this_method": false, "net_moment_μB_per_formula_unit": 4.0, "band_gap_with_spin_orbit_eV": 1.43, "dimensions_of_bonding": 3, "is_polar": false, "nearest_neighbours_Å": {"Pu–Cl": 2.54, "K–Cl": 3.15}, "neighbours": {"K": "7 Cl at 3.15 to 3.43 Å", "Pu": "6 Cl (2 at 2.54, 2 at 2.58 and 2 at 2.72 Å) [PuCl₆ octahedron, angles 85 to 95°]", "Cl1": "2 Pu at 2.72 Å (154° apart) and 1 K at 3.27 Å", "Cl2": "1 Pu at 2.58 Å and 2 K at 3.17 and 3.43 Å", "Cl3": "1 Pu at 2.54 Å and 1 K at 3.15 Å"}, "lowest_mixture_of_other_formulas": [{"formula": "K2PuCl6", "space_group": "P2_1/c", "share_of_atoms": 0.643, "formation_energy_eV_per_atom": -2.185, "structure_is_from": "Alexandria"}, {"formula": "PuCl4", "space_group": "I4_1/a", "share_of_atoms": 0.357, "formation_energy_eV_per_atom": -2.027, "structure_is_by_analogy": true}], "energy_above_that_mixture_meV_per_atom": 39}, "notes_on_the_results": {"notes": ["Through its 6 Cl, Pu shares corners with 2 Pu (Pu–Cl–Pu 154°). That count leaves out K.", "The magnetic order is undecided, since the lowest states are too close to rank with confidence.", "Occupations of the f shells' natural orbitals, out of 1 for each spin, with U = 1 eV on Pu: Pu, majority 0.99 × 4, 0.24, 0.17, 0.05 and minority 0.14, 0.12, 0.07, 0.04, 0.03 × 2, 0.00. These 5f orbitals are found without spin–orbit coupling, which would mix them, so the real states are combinations of them.", "The electrons with a U may settle in several states, and this is the lowest that a search found in this cell.", "The band gap is direct, at Γ. Both edges of the gap belong to the majority spin. The conduction bands are as low at the zone-boundary point k = (1, 0, 0), to within 0.01 eV. Here k is in the reciprocal axes of the conventional cell."]}, "run_times": {"relaxation_and_ground_state": ["The learned potential PET-OMat, first guess at the structure, which DFT may not use (14 atoms): 12 s on 4 vCPUs (AMD EPYC).", "r²SCAN+U single point, 8 runs (14 atoms, spin-polarised): from 22 s (15 k-points, light settings) to 4.8 min (18 k-points) on 4 vCPUs (Intel Xeon), summing to 12 min.", "r²SCAN+U single point, 11 runs (spin-polarised): from 30 s (14 atoms, 30 k-points, light settings) to 8.7 min (28 atoms, 60 k-points) on 16 vCPUs (Intel Xeon), summing to 24 min.", "r²SCAN+U search for the lowest filling of the orbitals, 2 runs (14 atoms, 9 k-points, spin-polarised, light settings): 64 s to 2.9 min each on 4 vCPUs (Intel Xeon).", "r²SCAN+U relaxation (14 atoms, 18 k-points, spin-polarised, 19 steps): 8.1 min on 16 vCPUs (Intel Xeon).", "r²SCAN+U single point with band energies, 3 runs (14 atoms, spin-polarised): from 23 s (16 k-points, bands at 13 k-points) to 96 s (120 k-points, bands at 43 k-points) on 16 vCPUs (Intel Xeon), summing to 3.6 min.", "r²SCAN+U+SOC single point with band energies (14 atoms, 16 k-points, bands at 13 k-points): 3.6 min on 16 vCPUs (Intel Xeon).", "Together these used 12 vCPU-hours."]}}